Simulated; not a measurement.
{"formula": "OsSeS", "space_group": "P2_1/c", "property": "Mössbauer parameters", "of": {"nucleus": "189Os"}, "method": {"name": "r²SCAN", "program": "dft", "known_error": "These runs use's own PAW data, which differ from the ground state's."}, "notes": ["The parameters are for atoms at rest. Velocities are for the γ ray of 36.2 keV. The coupling is eQVzz, for the ground level's tabulated quadrupole moment Q of +860 mb (Stone, IAEA, INDC(NDS)-0833, 2021).", "The isomer shift is against a source of ¹⁸⁹Ir, from the density at the nucleus by a straight line that is fitted to the measured shifts of 5 sites. So few sites, none of them in an alloy, make the known error itself unsure, and three of them are complex ions, which we calculated in salts of our own choice. We haven't compared this nucleus's calculated couplings with measured ones.", "Spin–orbit coupling is left out, which can move the gradients at and beside Os. In our tests it moved some heavy elements' by next to nothing, and Bi's in Bi₂Se₃ by over half.", "Where the asymmetry is near 1, the signs and Vzz's axis say little."], "caution": "The crystal's structure or ground state is in some doubt; see the notes after the results.", "structure": {"cell": {"a": 6.018, "b": 5.819, "c": 6.01, "beta": 103.84}, "sites": [["Os", "4e", 0.2391, 0.0096, 0.2462], ["Se", "4e", 0.3523, 0.626, 0.147], ["S", "4e", 0.1402, 0.1252, 0.858]], "relaxed_in": "r²SCAN", "starting_structure": "a calculated one from the Alexandria database"}, "values": {"sites": {"Os": {"isomer_shift_mm_per_s": 0.8, "quadrupole_coupling_mm_per_s": 8.83, "Vzz_1e21_V_per_m2": 12.4, "asymmetry": 0.93, "Vzz_axis": "at 55° to its shortest bond (to S)"}}}, "ground_state": {"method": "r²SCAN", "program": "dft", "energy_above_hull_meV_per_atom": 31, "magnetic_order": "none"}, "notes_on_the_results": {"notes": ["By Löwdin's projections in the DFT code, Os's d orbitals hold 7.12 electrons, and dxy + dx²−y² − (dxz + dyz)/2 − dz² is +0.07, with z along the axis of Vzz. These counts move charge from anions to cations, so they compare only between sites with like neighbours, and to about 0.03 electron. A positive imbalance makes Vzz more positive, but uneven p orbitals, which aren't counted, often outweigh it.", "The remaining notes are on the crystal's structure and ground state.", "In r²SCAN, a gap as narrow as this crystal's is often half the real one, or less."]}, "run_times": {"this_property": ["r²SCAN single point with electric field gradients (12 atoms, 180 k-points): 35 s on 4 vCPUs (Intel Xeon).", "r²SCAN single point (12 atoms, 180 k-points): 20 s on 4 vCPUs (Intel Xeon).", "Together these used 3.7 vCPU-minutes."]}}